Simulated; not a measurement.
{"formula": "CrB2O6", "space_group": "Ibam", "property": "spin–orbit splittings at the band edges", "method": {"name": "r²SCAN with spin–orbit coupling", "program": "dft", "known_error": "In our tests on 11 semiconductors with no atom heavier than tellurium, r²SCAN's split-off energies were typically 5% under the measured ones (in Carrier and Wei, arXiv:cond-mat/0403409), while its gaps are usually too narrow, and its spin splittings have had only one test against measurement (Sakano et al., arXiv:1205.3005)."}, "notes": ["The bands, and so the gap, were made self-consistent with spin–orbit coupling, with no atom moved.", "The crystal has an inversion, which with time reversal keeps every level twofold, so no band's spins are split.", "Coordinates of k are in the reciprocal axes of the conventional cell.", "The remaining notes are on the crystal's structure and ground state.", "The gap in r²SCAN is typically 20 to 30% too narrow, by our tests."], "values": {"r²SCAN_gap_without_the_coupling_eV": 1.66, "r²SCAN_gap_with_the_coupling_eV": 1.66, "valence_top_at": "zone-boundary point k = (0, 1, 0)", "conduction_bottom_at": "zone-boundary point k = (0, 1, 0)", "valence_spin_splitting_meV": 0, "valence_spin_splitting_coefficient_α_eV_Å": 0, "conduction_spin_splitting_meV": 0, "conduction_spin_splitting_coefficient_α_eV_Å": 0}, "structure": {"cell": {"a": 4.385, "b": 10.052, "c": 8.653}, "sites": [["Cr", "4a", 0, 0, 0.25], ["B", "8j", 0.1337, 0.1857, 0], ["O", "8j", 0.1833, 0.7979, 0], ["O", "16k", 0.2172, 0.0936, 0.139]], "relaxed_in": "r²SCAN", "starting_structure": "a calculated one from the Alexandria database"}, "ground_state": {"method": "r²SCAN", "program": "dft", "energy_above_hull_meV_per_atom": 86, "magnetic_order": "none"}, "notes_on_the_results": {"notes": ["Without the coupling, neither edge is a threefold level that lies clear of the other bands, so no split-off energy is given."]}, "run_times": {"this_property": ["r²SCAN+SOC single point with band energies (18 atoms, 72 k-points, with a search for the band edges over many further k-points): 14 s on 16 vCPUs (AMD EPYC)."]}}